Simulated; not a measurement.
{"formula": "Sr3(AsO4)2", "space_group": "R-3m", "property": "surface energy and band edges", "of": {"face": "(0 1 -1 2)", "terminations": ["O, with Sr at 0.24 Å, O at 0.46 Å and As at 1.19 Å beneath it as cut", "O, with Sr at 0.24 Å, O at 0.46 Å and As at 1.19 Å beneath it as cut"]}, "method": {"name": "r²SCAN on a slab, with HSE06 for the band edges that are marked so", "program": "dft", "known_error": "In our tests on ten faces, ionisation energies were on average 0.4 eV off in HSE06 and 0.8 in r²SCAN, and up to 1.1 and 1.7 too low (MgO), and seven faces' affinities 0.3 and 0.4 eV off on average, and up to 0.9 and 1.2; the surface energy is untested."}, "notes": ["The band edges are the crystal's own, and leave out the face's states in the gap, which either side may hold.", "The slab's two sides end in the same planes, but their atoms may lie differently, so its energy and stress are their means, and any pair of numbers has one for each.", "The slab is bare and stoichiometric. A learned potential (PET-OMat) chose its cut and starting positions, from which r²SCAN relaxed it, with its middle held. A reconstruction may have been missed.", "The remaining notes are on the crystal's structure and ground state.", "The gap in r²SCAN is typically 20 to 30% too narrow, by our tests."], "caution": "The crystal's structure or ground state is in some doubt; see the notes after the results.", "structure": {"cell": {"a": 5.588, "c": 20.064}, "sites": [["Sr", "3a", 0, 0, 0], ["Sr", "6c", 0, 0, 0.2033], ["As", "6c", 0, 0, 0.4062], ["O", "6c", 0, 0, 0.3226], ["O", "18h", 0.1649, 0.8351, 0.5656]], "relaxed_in": "r²SCAN", "starting_structure": "a calculated one from the Materials Project", "slab": {"atoms": 130, "thickness_A": 21.8, "surface_cell": {"a": 5.59, "b": 14.85, "gamma": 90.0}}}, "values": {"mean_surface_energy_J_per_m2": 0.86, "ionisation_energy_eV": [6.72, 6.62], "electron_affinity_eV": [1.69, 1.59], "ionisation_energy_hse06_eV": [7.56, 7.45], "electron_affinity_hse06_eV": [1.41, 1.3], "filled_surface_states_above_valence_top_eV": 0.74, "mean_tensile_surface_stress_averaged_over_directions_N_per_m": 1.1, "outer_atoms_move_out_from_slab_middle_A": [{"O": 0.21}, {"O": 0.19}]}, "ground_state": {"method": "r²SCAN", "program": "dft", "energy_above_hull_meV_per_atom": 0, "magnetic_order": "none"}, "notes_on_the_results": {"notes": ["Relaxing doubles the face's cell.", "The cut breaks 24.1 Sr–O (2.39 to 2.85 Å) bonds per nm², besides 4.8 Sr–O (3.23 Å) contacts, for the two new faces together.", "The remaining notes are on the crystal's structure and ground state.", "Learned potentials relaxed some other structures of this formula and put them higher, and DFT didn't calculate them, so one may still be lower."]}, "run_times": {"this_property": ["The learned potential PET-OMat, first guess at the structure, which DFT may not use (13 atoms): 6 s on 4 vCPUs (Intel Xeon).", "The learned potential PET-OMat, screening and relaxations of candidate slabs, 3 runs (at most 128 atoms): from 2.9 min (1 face) to 13 min (14 faces) on 16 vCPUs (AMD EPYC), summing to 20 min.", "r²SCAN relaxation in a fixed cell (26 atoms, 9 k-points, cell with vacuum, 6 steps): 20 s on 4 vCPUs (Intel Xeon 6975P-C).", "r²SCAN single point, 2 runs: 3 s (13 atoms, 4×4×4 k-mesh) and 22 s (26 atoms, 16 k-points, cell with vacuum) on 4 vCPUs (Intel Xeon 6975P-C).", "r²SCAN relaxation in a fixed cell, 5 runs (cell with vacuum): from 13 s (39 atoms, 9 k-points, 5 steps) to 3.1 min (130 atoms, 6 k-points, 6 steps) on 16 vCPUs, summing to 9.7 min.", "r²SCAN single point, 7 runs (cell with vacuum): from 23 s (78 atoms, 6 k-points) to 2.9 min (130 atoms, 8 k-points) on 16 vCPUs, summing to 6.0 min.", "r²SCAN single point, 3 runs (26 atoms): from 27 s (36 k-points) to 34 s (48 k-points) on 4 vCPUs (Intel Xeon), summing to 90 s.", "r²SCAN single point with band energies, 3 runs (cell with vacuum): from 77 s (39 atoms, 16 k-points, bands at 38 k-points) to 3.8 min (130 atoms, 8 k-points, bands at 22 k-points) on 16 vCPUs, summing to 8.2 min.", "r²SCAN single point with band energies, 2 runs (13 atoms, bands at 1 k-point): 7 s (36 k-points) and 8 s (49 k-points) on 4 vCPUs (Intel Xeon).", "HSE06 single point with band energies (13 atoms, 36 k-points, bands at 1 k-point): 15 s on 16 vCPUs (Intel Xeon).", "HSE06 single point, 3 runs (cell with vacuum): from 56 s (26 atoms, 9 k-points) to 4.1 min (78 atoms, 4 k-points) on 16 vCPUs (Intel Xeon), summing to 7.0 min.", "Together these used 14 vCPU-hours.", "These runs were for 3 cuts of its faces together."]}}